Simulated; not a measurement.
{"material": "amorphous Si₅₄Ca₂₇La₁₉ oxide", "family": "silicate glasses and oxynitrides", "design": {"base": "Si", "second": "Ca", "second_percent": 27, "third": "La", "third_percent": 19, "fourth": null, "fourth_percent": 0, "nitrogen": 0}, "nominal_atomic_percent": {"Ca": 10.25, "La": 7.21, "O": 62.05, "Si": 20.49}, "method": "One cell of this glass, which learned potentials quenched from the melt and DFT then relaxed. One cell's values scatter about the glass's. Springs kept the hot anions from pairing. So fast a quench leaves more disorder than a real glass has, and the composition may really crystallise or unmix. VASP then calculated the cells in r²SCAN+rVV10 at one k-point, without spin. A cell counts as relaxed if no force is over 0.15 eV/Å. A learned potential proposes how the ions follow a strain or a field, and directions in which it slides are pinned. That can leave one cell's modulus a fifth too high. The moduli are Voigt's averages, an upper bound. Neighbours are counted within 1.32 times the cation's usual distance to its three nearest anions, and their means are over the cations. The mean bond length averages each kind of bond's median. The formation energy is from the elements' crystals and molecules, whose runs had their own cutoff and k-meshes, with no correction. The electrons' responses are plain r²SCAN's. The spectrum is of independent electrons on a finer mesh, with the empty bands raised by HSE06's shift. Tauc's line is fitted where α is 30,000 to 200,000 per cm, and no gap is given where it ends well below the cells' lowest transitions. The index is at 633 nm, from ε∞ in a finite field, with that spectrum's dispersion.", "check_against_measurements": {"summary": "Against measurements on dense films and bulk glasses of oxides and oxynitrides, this method's mean error, and its root-mean-square error in a change, were: density 1% low and 5% (45 cases); Young's modulus 18% low and 21% (29 cases); index 1% high and 3% (34 cases); dielectric constant κ 3% low and 37% (76 cases); Tauc gap 13% low and 23% (31 cases, and 1 with no value). Over amorphous materials of all sorts, they were 1% high and 2% for 50 bond lengths, and 1% high and 13% for 53 coordination numbers. No formation energy or thermal conductivity was compared.", "properties": {"density": {"bar": "met", "least_change_taken_as_resolved": "12%"}, "Young's modulus": {"bar": "missed, with an error in a change of 21% (23% among films), against a bar of 11% and 64% for predicting no change", "least_change_taken_as_resolved": "26%"}, "refractive index": {"bar": "missed, with an error in a change of 4.1% among films, against a bar of 3.5% and 19% for predicting no change", "least_change_taken_as_resolved": "7%"}, "dielectric constant κ": {"bar": "missed, with an error in a change of 37% (45% among films), against a bar of 15% and 90% for predicting no change", "least_change_taken_as_resolved": "45%"}, "Tauc gap": {"bar": "missed, with an error in a change of 23%, against a bar of 9% and 39% for predicting no change", "least_change_taken_as_resolved": "26%"}, "mean bond length": {"bar": "missed, with an error in a change of 2.7% among films, against a bar of 2% and 22% for predicting no change", "least_change_taken_as_resolved": "4%"}, "mean coordination number": {"bar": "missed, with an error in a change of 13% (15% among films), against a bar of 10% and 69% for predicting no change", "least_change_taken_as_resolved": "17%"}}}, "atoms_in_the_cell": {"Ca": 10, "La": 8, "O": 64, "Si": 21}, "density_g_per_cm3": 3.593, "youngs_modulus_gpa": 69.999, "mean_coordination": 5.128, "mean_bond_length_angstrom": 2.096, "formation_energy_ev_per_atom": -3.281, "static_dielectric_constant": 9.874, "refractive_index": 1.702, "tauc_gap_ev": 6.537, "bulk_modulus_gpa": 59.081, "shear_modulus_gpa": 26.87, "electronic_dielectric_constant": 2.849, "hse06_gap_between_levels_at_gamma_ev": 5.557, "failures": [], "structure_from_the_learned_potential": {"cubic_cell_side_angstrom": 11.334, "positions_angstrom": {"Ca": [[10.875, 10.773, 5.183], [2.331, 1.622, 3.101], [1.793, 5.197, 6.317], [9.713, 7.297, 4.507], [5.043, 6.19, 7.707], [0.541, 4.422, 0.988], [6.895, 0.947, 5.463], [10.423, 4.586, 8.029], [1.643, 6.91, 9.176], [4.673, 3.735, 4.361]], "La": [[4.312, 5.85, 0.624], [7.564, 9.432, 7.693], [8.898, 10.677, 11.174], [7.322, 7.924, 1.737], [4.012, 0.047, 7.234], [0.329, 9.381, 1.801], [7.969, 4.237, 0.289], [9.324, 2.647, 3.273]], "O": [[2.864, 9.831, 0.801], [2.227, 9.779, 9.443], [4.572, 2.302, 2.582], [4.653, 10.219, 10.334], [7.264, 2.501, 1.859], [6.778, 7.261, 8.495], [9.236, 8.051, 6.888], [3.225, 1.011, 10.783], [6.571, 6.453, 11.097], [2.196, 3.238, 4.767], [7.733, 1.975, 7.513], [8.962, 6.683, 10.014], [3.282, 0.434, 4.956], [8.497, 0.46, 3.928], [0.157, 8.763, 5.913], [9.022, 6.188, 1.217], [3.33, 7.759, 10.58], [2.993, 7.182, 7.154], [0.255, 7.09, 3.073], [4.879, 7.432, 5.359], [0.087, 1.656, 4.488], [8.428, 3.761, 9.362], [4.049, 9.976, 3.189], [10.053, 11.281, 1.853], [6.516, 5.53, 5.509], [5.343, 5.848, 3.166], [8.326, 4.418, 6.906], [0.041, 6.348, 11.069], [9.895, 3.492, 1.321], [0.044, 6.5, 7.339], [8.602, 11.326, 9.029], [4.062, 4.528, 6.508], [5.26, 0.939, 8.997], [7.711, 10.182, 1.902], [4.98, 2.072, 6.361], [7.541, 8.874, 10.357], [11.318, 3.852, 6.074], [1.472, 10.483, 3.586], [4.988, 8.199, 1.43], [2.432, 6.714, 4.633], [1.345, 1.789, 6.911], [2.243, 5.412, 2.21], [1.429, 4.624, 8.615], [10.289, 1.908, 8.08], [5.93, 10.516, 6.597], [11.322, 10.392, 10.724], [3.755, 5.407, 9.542], [1.317, 2.019, 1.104], [7.233, 7.598, 4.033], [5.999, 3.895, 8.103], [2.537, 7.981, 2.383], [2.443, 3.601, 10.833], [11.291, 8.651, 8.668], [3.527, 2.934, 8.492], [1.01, 1.815, 9.686], [5.496, 3.8, 0.559], [7.261, 3.116, 4.794], [9.038, 11.314, 6.53], [8.977, 5.056, 4.374], [9.815, 8.478, 0.561], [9.723, 9.413, 3.55], [0.451, 11.101, 8.126], [3.014, 9.271, 5.521], [5.662, 1.087, 0.36]], "Si": [[8.914, 10.669, 2.879], [10.839, 8.013, 7.155], [3.316, 9.345, 10.61], [5.693, 2.399, 1.414], [1.802, 6.687, 3.085], [7.407, 7.294, 9.966], [0.869, 2.644, 5.505], [3.733, 9.001, 1.952], [0.495, 1.386, 8.225], [0.598, 9.998, 9.318], [7.575, 3.506, 8.054], [8.972, 0.944, 7.799], [4.647, 3.28, 7.347], [4.769, 0.554, 10.447], [2.793, 4.146, 9.31], [2.913, 10.37, 4.309], [7.82, 4.532, 5.326], [9.902, 6.924, 0.051], [1.987, 2.003, 11.008], [5.992, 6.646, 4.409], [3.291, 7.683, 5.669]]}}, "structure_relaxed_by_dft": {"cubic_cell_side_angstrom": 11.304, "positions_angstrom": {"Ca": [[10.842, 10.745, 5.163], [2.32, 1.626, 3.099], [1.782, 5.176, 6.31], [9.701, 7.266, 4.48], [5.018, 6.183, 7.7], [0.55, 4.408, 1.006], [6.851, 0.941, 5.428], [10.38, 4.598, 8.012], [1.633, 6.874, 9.152], [4.641, 3.72, 4.366]], "La": [[4.294, 5.82, 0.63], [7.549, 9.402, 7.652], [8.888, 10.637, 11.132], [7.314, 7.907, 1.737], [3.98, 0.063, 7.231], [0.338, 9.37, 1.795], [7.947, 4.231, 0.299], [9.302, 2.639, 3.27]], "O": [[2.864, 9.81, 0.792], [2.246, 9.778, 9.39], [4.568, 2.278, 2.6], [4.663, 10.192, 10.291], [7.262, 2.489, 1.865], [6.784, 7.221, 8.45], [9.224, 8.026, 6.846], [3.219, 1.002, 10.75], [6.555, 6.425, 11.063], [2.186, 3.249, 4.746], [7.698, 1.969, 7.481], [8.954, 6.638, 9.991], [3.271, 0.451, 4.965], [8.479, 0.459, 3.925], [0.186, 8.748, 5.884], [9.004, 6.179, 1.235], [3.31, 7.737, 10.546], [2.972, 7.164, 7.154], [0.247, 7.054, 3.035], [4.843, 7.409, 5.337], [0.088, 1.65, 4.471], [8.403, 3.733, 9.358], [4.046, 9.963, 3.186], [10.036, 11.26, 1.853], [6.485, 5.516, 5.497], [5.321, 5.824, 3.144], [8.299, 4.415, 6.9], [0.064, 6.324, 11.046], [9.877, 3.497, 1.319], [0.056, 6.479, 7.305], [8.578, 11.299, 8.998], [4.031, 4.525, 6.509], [5.267, 0.974, 8.978], [7.684, 10.163, 1.889], [4.961, 2.078, 6.334], [7.535, 8.84, 10.316], [11.268, 3.848, 6.053], [1.471, 10.483, 3.572], [4.981, 8.169, 1.431], [2.401, 6.692, 4.631], [1.355, 1.803, 6.887], [2.264, 5.391, 2.209], [1.401, 4.594, 8.596], [10.257, 1.912, 8.035], [5.894, 10.483, 6.586], [0.012, 10.362, 10.694], [3.733, 5.387, 9.514], [1.303, 1.992, 1.115], [7.205, 7.583, 4.023], [5.973, 3.891, 8.096], [2.53, 7.973, 2.393], [2.43, 3.587, 10.822], [11.272, 8.626, 8.638], [3.502, 2.909, 8.476], [1.002, 1.81, 9.662], [5.484, 3.779, 0.57], [7.242, 3.107, 4.786], [9.012, 11.274, 6.499], [8.96, 5.05, 4.369], [9.805, 8.457, 0.554], [9.693, 9.377, 3.535], [0.45, 11.08, 8.083], [2.989, 9.252, 5.513], [5.651, 1.067, 0.381]], "Si": [[8.892, 10.642, 2.868], [10.828, 7.994, 7.121], [3.319, 9.326, 10.568], [5.685, 2.379, 1.429], [1.8, 6.666, 3.075], [7.398, 7.259, 9.928], [0.863, 2.647, 5.486], [3.73, 8.982, 1.951], [0.495, 1.397, 8.194], [0.613, 9.978, 9.277], [7.547, 3.496, 8.042], [8.942, 0.945, 7.761], [4.624, 3.272, 7.339], [4.771, 0.56, 10.42], [2.769, 4.123, 9.294], [2.908, 10.357, 4.307], [7.795, 4.526, 5.319], [9.892, 6.899, 0.06], [1.976, 1.986, 10.989], [5.96, 6.628, 4.393], [3.259, 7.665, 5.665]]}}, "run_times": ["melt and quench on the learned potential PET-MAD-S 1.6 (with VASP's single points, to correct its pressure), 6 runs (100 to 103 atoms): 8,041 to 8,543 s each on 4 vCPUs (AMD EPYC).", "r²SCAN+rVV10 relaxation in VASP, 6 runs (100 to 103 atoms): 540 to 758 s each on 16 vCPUs (AMD EPYC, Intel Xeon).", "r²SCAN response to a field in VASP, 4 runs (100 to 103 atoms): 1,873 to 4,536 s each on 16 vCPUs (AMD EPYC, Intel Xeon).", "r²SCAN+rVV10 force constants in VASP, 4 runs (100 to 103 atoms): 910 to 1,222 s each on 16 vCPUs (AMD EPYC, Intel Xeon).", "r²SCAN+rVV10 elastic constants in VASP, 6 runs (100 to 103 atoms): 1,227 to 2,300 s each on 16 vCPUs (AMD EPYC, Intel Xeon).", "HSE06 levels in VASP, 4 runs (100 to 103 atoms): 261 to 547 s each on 16 vCPUs (AMD EPYC, Intel Xeon).", "r²SCAN optical spectrum in VASP, 4 runs (100 to 103 atoms): 1,043 to 1,372 s each on 16 vCPUs (AMD EPYC)."]}